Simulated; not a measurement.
{"formula": "La6SbS4", "space_group": "Cmcm", "property": "orbital make-up of the electronic states", "method": {"name": "r²SCAN+rVV10, with Löwdin's projections of the states", "program": "our DFT code", "known_error": "In our tests on 61 crystals, our DFT code and VASP agreed within 0.05 eV on a centre and 1 point on a share nine times in ten, but another choice of orbitals often changes a share by 10 to 60% of itself, and typically moves a centre by 0.1 eV, or by 0.3 for an early metal's d and 0.7 for a metal's p."}, "notes": ["Our DFT code projects the states on free atoms' orbitals, made orthogonal by Löwdin's method, and our own script averages over energy, so counts and shares are approximate.", "A shell's centre is the mean energy of the middle 80% of its filled states, over all its element's atoms, and its marks are the means around their 10% and 90% points. Its count includes its share of the bonds, so a formally empty shell has one too.", "Energies are from the Fermi level, and states are counted down to −12 eV, or −17 for La 5d, Sb 5s, Sb 5p and S 3p. A shell may have gaps between its marks, so its centre is a mean and needn't be a level. Weight in a distant band can pull a mark far out, and the centre too.", "Densities of states are of both spins, and are converged to about 5%, except beside narrow peaks and in dips. Those at the Fermi level are averaged over about 0.1 eV, so beside a steep edge they take in its tail.", "The rest of the states lies in shells that aren't named, such as most elements' outer s, or in no orbital, as between the atoms. Most metals' empty p shells aren't projected on, so their neighbours' counts and shares take in part of that weight.", "The d shell of La is wide enough to take in part of the neighbours' states, so its weight in the filled states and at the Fermi level can be too high.", "The f shell of La is empty in the free atom, so its count is mixed in from other states, and its weight in the filled states and at the Fermi level depends much on the projection.", "These states are calculated without spin–orbit coupling, which would split Sb 5p.", "The remaining notes are on the crystal's structure and ground state.", "r²SCAN+rVV10 can give a metal moments that are too large, or that the real one lacks, and can choose the wrong order."], "values": {"filled_shells": {"La 5d": {"electrons_per_atom": 2.1, "centre_eV": -2.71, "lower_mark_eV": null, "upper_mark_eV": -0.2}, "La 4f": {"electrons_per_atom": 0.2, "centre_eV": -2.27, "lower_mark_eV": -4.9, "upper_mark_eV": -0.1}, "Sb 5s": {"electrons_per_atom": 1.5, "centre_eV": -9.36, "lower_mark_eV": -9.5, "upper_mark_eV": -9.0}, "Sb 5p": {"electrons_per_atom": 3.7, "centre_eV": -2.63, "lower_mark_eV": -3.2, "upper_mark_eV": -1.8}, "S 3p": {"electrons_per_atom": 4.4, "centre_eV": -4.62, "lower_mark_eV": -5.3, "upper_mark_eV": -4.0}}, "states_at_the_fermi_level_per_eV_per_atom": 0.68, "mean_states_per_eV_per_atom_in_ranges_from_the_fermi_level": {"−1.5 to 0 eV": 0.42, "−0.3 to 0 eV": 0.66, "0 to 0.3 eV": 0.7, "0 to 1.5 eV": 0.98}, "shares_at_the_fermi_level_percent": {"La 5d": 76, "La 4f": 12, "S 3p": 4, "Sb 5p": 1, "the rest": 7}, "states_at_the_fermi_level_per_eV_per_atom_of_its_element": {"La 5d": 0.95, "La 4f": 0.15, "Sb 5s": 0.006, "Sb 5p": 0.074, "S 3p": 0.068}}, "structure": {"cell": {"a": 4.243, "b": 13.673, "c": 21.179}, "sites": [["La", "4a", 0, 0, 0], ["La", "4c", 0, 0.1606, 0.25], ["La", "8f", 0, 0.2695, 0.5875], ["La", "8f", 0, 0.4577, 0.1587], ["Sb", "4c", 0, 0.8366, 0.25], ["S", "8f", 0, 0.0935, 0.1223], ["S", "8f", 0, 0.3609, 0.0378]], "relaxed_in": "r²SCAN+rVV10", "starting_structure": "a calculated one from the Alexandria database"}, "ground_state": {"method": "r²SCAN+rVV10", "program": "our DFT code", "energy_above_hull_meV_per_atom": 46, "magnetic_order": "antiferromagnetic"}, "notes_on_the_results": {"notes": ["Part of La 5d lies far down, among the s bands, which pull its lower mark down to −8.1 eV, so that isn't given as a value.", "Within 1.5 eV of the Fermi level the density of states, per eV and atom and averaged over about 0.1 eV, is highest (2.41) at the upper end of that range. Within 1.5 eV of the Fermi level it is lowest (0.091) at the lower end of that range."]}, "run_times": {"this_property": ["Our DFT code, r²SCAN+rVV10 single point with density of states, 2 runs (44 atoms, 81 k-points, 320-point k-mesh for the density of states, spin-polarised): 27 to 28 min each on 16 vCPUs (Intel Xeon)."]}}